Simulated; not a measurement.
{"formula": "PdSeO3", "space_group": "C2/m", "property": "point defect", "of": {"defect": "Nd on Pd's site"}, "method": {"name": "r²SCAN+rVV10 supercell at one k-point, searched from several starting structures in PBEsol, corrected for its size, and set against HSE06's band edges, with the 4f electrons of Nd held in the core, as many as Nd³⁺ has", "program": "VASP 6.6.1, with our DFT code for the band edges and the permittivity, and pydefect 0.10.1 for the correction", "known_error": "This sort of defect wasn't checked systematically, but donors' levels deeper than 0.1 eV were 0.4 eV from measured ones on average, and anion vacancies' 0.6 eV; any level at which the 4f shell of Nd gains or loses an electron is missing, and so is any charge that needs one; formation energies were 0.5 eV off for Schottky and Frenkel pairs, nearly all in halides, and a like calculation of neutral oxygen vacancies was 0.8 eV off."}, "notes": ["Charges from +1 to −1 were calculated, in a supercell of 50 atoms whose images lie 9.7 Å apart. There, at one mean-value k-point, away from Γ, VASP relaxed eleven defect structures with PBEsol, and then, with r²SCAN+rVV10, the best at each charge that the defect held. A relaxation stops, often at its first step in the second functional, once it is predicted to gain under 4 meV more in the first or 8 meV in the second, and that gain is counted. One that runs out of steps may have up to 50 meV left. The size correction (after Kumagai and Oba) uses a static permittivity of 5.1 to 7.6 by axis.", "Only the nearest neighbours are listed, so longer bonds may be left out."], "caution": "Some of these results are doubtful; see the notes after them.", "structure": {"cell": {"a": 6.582, "b": 7.082, "c": 7.017, "beta": 117.35}, "sites": [["Pd", "4e", 0.25, 0.25, 0], ["Se", "4i", 0.1691, 0, 0.3556], ["O", "4i", 0.1136, 0, 0.8655], ["O", "8j", 0.2244, 0.3083, 0.7096]], "relaxed_in": "r²SCAN+rVV10", "starting_structure": "a calculated one from the Materials Project"}, "values": {"host_band_gap_eV": 2.19, "stable_charges": [1, 0], "further_charges_may_be_stable": true, "transition_levels": [{"charges": "+1/0", "above_valence_band_eV": null, "below_conduction_band_eV": null}], "formation_energy_with_fermi_level_at_valence_band_top_eV": {"+1": 1.33, "0": null}, "formation_energy_with_fermi_level_in_mid_gap_eV": 2.42, "growth_for_these_energies": {"chemical_potentials_from_elements_at_0_K_eV": {"Nd": -9.56, "Pd": -0.3}, "in_equilibrium_with": ["the phases into which the crystal would decompose, in its place", "solid PdO from the Materials Project", "solid PdSe₂O₅ from the Materials Project", "solid PdSe from the Materials Project", "solid Nd₂(SeO₃)₃ from the Materials Project"]}, "unpaired_electrons_outside_4f_shells": {"+1": 0, "0": 1}}, "ground_state": {"method": "r²SCAN+rVV10", "program": "our DFT code", "energy_above_hull_meV_per_atom": 7, "magnetic_order": "none"}, "notes_on_the_results": {"notes": ["Aligned by the mean electrostatic potential, HSE06's valence-band top lies 0.85 eV below r²SCAN+rVV10's, and its conduction-band bottom 0.64 eV above r²SCAN+rVV10's, whose gap is 0.70 eV with the supercell's settings. Unless it is said below, a deep level stays put while those edges move, so its depth changes by that edge's shift.", "It isn't known whether the defect can turn negative.", "At a charge of +1, it has 5 O at 2.27 to 2.50 Å, where Pd had 4 O at 2.01 Å, and lies 0.9 Å off the site. At a charge of 0 the defect has the localised electron. 49% of its orbital is on one Pd. The Pd's 4 bonds to O, of 1.99 to 2.07 Å, lengthen by between 0.09 and 0.13 Å.", "By these energies the crystal can't form from O₂ at 1000 K and 1 bar (−1.10 eV for O), so, of the growths that its competing phases allow, the one that needs the least of that gas is taken, whether or not it is the best. These energies put the crystal 7 meV per atom above its competing phases of other formulas, which is within the functional's error, so it is taken as level with them, which narrows the chemical potentials' range or fixes them.", "The following capture's numbers are only for information, and aren't settled, since the energy of one of its two charges isn't. At a charge of 0 the defect can capture a hole from the valence-band top, which frees 1.54 eV. The atoms then move, by 2.8 amu^½ Å in mass-weighted distance, and give 0.41 eV to phonons, so the emission peaks at 1.12 eV. Of that relaxation, 0.09 eV is the correction for the cell's size, mostly for the ions' polarisation beyond it. The motion and its forces are only those within the cell. By the forces that set off that motion, the phonons' mean energy is 52 meV, and so the Huang–Rhys factor is 7.9. That makes the band 0.35 eV wide at half its height in the cold, and 0.40 eV at 300 K. The two states' parabolas cross 0.76 eV up, which is the classical barrier to capture without light. Any error in HSE06's gap passes into these energies.", "The 4f electrons of Nd are held in the core, so any band edge, level or trapping that they would bring is left out. At a charge of −1 the extra electrons spread widely from each of the search's usual starting structures that settled in PBEsol, whose conduction band lies too low. So four distorted starting structures were relaxed again at a k-point where that band lies 0.23 eV higher. None gave a settled structure with those electrons localised in the gap. A DX centre isn't ruled out.", "At a charge of 0 the electron is loosely trapped. In our tests such ones came out up to 1.1 eV deeper than in HSE06, so that charge's energy and levels aren't settled.", "These numbers aren't settled, and are only for information. With the Fermi level at the valence-band top, the formation energy came out at 2.87 eV at a charge of 0. A localised carrier's energy is from an orbital of the distorted cell without it, and moves with its band edge from r²SCAN to HSE06. Counted from the valence-band top, the runs put the level (+1/0) at 1.54 eV.", "The remaining notes are on the crystal's structure and ground state.", "In our tests on compounds of Rh, Ir, Pd, Pt or Au with oxygen or a halogen, so narrow a gap in r²SCAN+rVV10 was typically 45 to 65% narrower than HSE06's, which may itself be too wide."]}, "run_times": {"this_property": ["Our DFT code, r²SCAN single point, 2 runs (10 atoms): 7 s (64 k-points) and 10 s (288 k-points) on 4 vCPUs (AMD EPYC).", "Our DFT code, r²SCAN single point with band energies (10 atoms, 144 k-points, bands at 258 k-points): 8 s on 16 vCPUs (AMD EPYC).", "Our DFT code, r²SCAN single point with band energies, 2 runs (10 atoms, 144 k-points): 7 s (bands at 22 k-points) and 11 s (bands at 4 k-points) on 4 vCPUs.", "Our DFT code, HSE06 single point with band energies (10 atoms, 128 k-points, bands at 2 k-points): 52 s on 16 vCPUs (AMD EPYC).", "Our DFT code, r²SCAN DFPT Γ-point phonons, permittivity and Born charges with their ground state (10 atoms, 288 k-points, further k-points of its own for the field's response): 3.7 min on 16 vCPUs (Intel Xeon).", "pydefect, finite-size charge corrections, 19 runs: 2 to 4 s each on 4 vCPUs, summing to 47 s.", "Its runs, timed or not, include those on the perfect crystal, and any on an element, but not those behind its hull of competing phases."]}}